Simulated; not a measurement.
{"formula": "PbBeF4", "space_group": "I4_1/amd", "property": "electric field gradients and quadrupole couplings", "method": {"name": "r²SCAN", "program": "dft", "known_error": "In our tests on 74 crystals, 83 quadrupole couplings of various elements lay typically 10% from the measured ones, and within 25% four times in five, though small ones can be far off."}, "notes": ["The gradients are for atoms at rest. Vzz is the tensor's principal value of largest size. A coupling is the size of eQVzz/h, for the isotope's tabulated quadrupole moment Q (Stone, IAEA, INDC(NDS)-0833, 2021).", "Spin–orbit coupling is left out, which can move the gradients at and beside Pb. In our tests it moved some heavy elements' by next to nothing, and Bi's in Bi₂Se₃ by over half.", "We haven't compared a gradient at Pb with measurement, so the known error doesn't cover it.", "The remaining notes are on the crystal's structure and ground state.", "Without spin–orbit coupling, the gap in r²SCAN of a halide of Tl or Pb is typically about 10% too narrow.", "With spin–orbit coupling a gap in r²SCAN is usually too narrow, so it needn't be nearer the real one than the gap without."], "values": {"sites": {"Pb": {"Vzz_1e21_V_per_m2": -7.84, "asymmetry": 0.0}, "Be": {"Vzz_1e21_V_per_m2": -0.044, "asymmetry": 0.0, "Vzz_axis": "along c", "isotope": "9Be", "quadrupole_coupling_size_MHz": 0.057, "highest_NQR_line_MHz": 0.028}, "F": {"Vzz_1e21_V_per_m2": 6.69, "asymmetry": 0.5}}}, "structure": {"origin_choice": 2, "cell": {"a": 7.329, "c": 6.426}, "sites": [["Pb", "4a", 0, 0.75, 0.125], ["Be", "4b", 0, 0.25, 0.375], ["F", "16h", 0, 0.0816, 0.2263]], "relaxed_in": "r²SCAN", "starting_structure": "a calculated one from the Open Quantum Materials Database"}, "ground_state": {"method": "r²SCAN", "program": "dft", "energy_above_hull_meV_per_atom": 33, "magnetic_order": "none"}, "notes_on_the_results": {"notes": ["The remaining notes are on the crystal's structure and ground state.", "The crystal lies 33 meV per atom above another structure of this formula, one built by analogy with a form of SrBeF₄, in space group P2_1/c."]}, "run_times": {"this_property": ["r²SCAN single point with electric field gradients (12 atoms, 6×6×6 k-mesh): 11 s on 4 vCPUs (Intel Xeon)."]}}